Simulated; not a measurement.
{"formula": "Ca3AsCl3", "space_group": "Pm-3m", "property": "point defect", "of": {"defect": "interstitial H"}, "method": {"name": "r²SCAN+rVV10 supercell at one k-point, searched from several starting structures in PBEsol, corrected for its size, and set against HSE06's band edges", "program": "VASP 6.6.1, with our DFT code for the band edges and the permittivity, and pydefect 0.10.1 for the correction", "known_error": "Hydrogen's levels were 0.07 eV from measured ones on average in eight semiconductors; formation energies were 0.5 eV off for Schottky and Frenkel pairs, nearly all in halides, and a like calculation of neutral oxygen vacancies was 0.8 eV off."}, "notes": ["H₂ is taken as no richer than at 1000 K and 1 bar, and all else is at 0 K. Steam and hydrogen's other gaseous compounds are counted only as solids at 0 K, so in a crystal that hydrogen reduces easily the true formation energy is higher.", "Only a few of its possible places were calculated, so a lower one may have been missed. Only the nearest neighbours are listed, so longer bonds may be left out. HSE06 often makes so wide a gap too narrow, by a few tenths of an eV or, in the widest, by over 2 eV, so levels may lie further from one edge or both than is given, and one just inside the true gap may be missed. The edges' error also passes into the formation energies of charged states, and of those with a shallow or localised carrier.", "The remaining notes are on the crystal's structure and ground state.", "The gap in r²SCAN+rVV10 is typically 20 to 30% too narrow, by our tests."], "structure": {"cell": {"a": 5.716}, "sites": [["Ca", "3c", 0, 0.5, 0.5], ["As", "1b", 0.5, 0.5, 0.5], ["Cl", "3d", 0.5, 0, 0]], "relaxed_in": "r²SCAN+rVV10", "starting_structure": "a calculated one from the Materials Project"}, "values": {"host_band_gap_eV": 2.73, "stable_charges": [1, -1], "further_charges_may_be_stable": true, "transition_levels": [{"charges": "+1/-1", "above_valence_band_eV": 1.32, "below_conduction_band_eV": 1.4}], "formation_energy_with_fermi_level_at_valence_band_top_eV": {"+1": 0.54, "-1": 3.19}, "formation_energy_with_fermi_level_in_mid_gap_eV": 1.83, "growth_for_these_energies": {"favours_the_defect": "most", "chemical_potentials_from_elements_at_0_K_eV": {"H": -0.71}, "in_equilibrium_with": ["H₂ gas at 1000 K and 1 bar"]}}, "ground_state": {"method": "r²SCAN+rVV10", "program": "our DFT code", "energy_above_hull_meV_per_atom": 0, "magnetic_order": "none"}, "notes_on_the_results": {"notes": ["Charges from +1 to −1 were calculated, in a supercell of 56 atoms whose images lie 11.4 Å apart. There, at one k-point, VASP relaxed twelve defect structures with PBEsol, and then, with r²SCAN+rVV10, the best at each charge that the defect held. A relaxation stops, often at its first step in the second functional, once it is predicted to gain under 4 meV more in the first or 8 meV in the second, and that gain is counted. One that runs out of steps may have up to 50 meV left. The size correction (after Kumagai and Oba) uses a static permittivity of 9.4.", "Aligned by the mean electrostatic potential, HSE06's valence-band top lies 0.29 eV below r²SCAN+rVV10's, and its conduction-band bottom 0.31 eV above r²SCAN+rVV10's, whose gap is 2.12 eV with the supercell's settings. Unless it is said below, a deep level stays put while those edges move, so its depth changes by that edge's shift.", "The level (+1/−1) takes more than one electron at once, but there the charge 0 lies 0.05 eV higher, so near that a negative U isn't shown.", "At a charge of +1, it has 1 As at 1.54 Å. At a charge of −1, it has 3 Ca at 2.25 to 2.28 Å.", "The following capture's numbers are only for information, and aren't settled, since one of its two states is never stable. At a charge of 0 the defect can capture an electron from the conduction-band bottom, which frees 1.45 eV. The atoms then move, by 3.5 amu^½ Å in mass-weighted distance, and give 1.02 eV to phonons, so the emission peaks at 0.43 eV. Of that relaxation, 0.19 eV is the correction for the cell's size, mostly for the ions' polarisation beyond it. The motion and its forces are only those within the cell. By the forces that set off that motion, the phonons' mean energy is 61 meV, and so the Huang–Rhys factor is 17. That makes the band 0.58 eV wide at half its height in the cold, and 0.64 eV at 300 K. The two states' parabolas cross 0.05 eV up, which is the classical barrier to capture without light. Any error in HSE06's gap passes into these energies. This capture is at the level (0/−1), 1.28 eV above the valence-band top and 1.45 eV below the conduction-band bottom. That isn't among the levels above, since the state at a charge of 0 misses being stable by 0.05 eV where it comes nearest. In that state the hole traps itself. 35% of its orbital is on one As, with 17% on one H and 19% in all on three Ca nearby. The As's 6 bonds to Ca, of 2.78 to 2.90 Å, lengthen by between 0.00 and 0.06 Å. Of the atoms that hold it, one As and one H close from 2.91 to 2.11 Å.", "With the Fermi level at the valence-band top, the formation energy is 1.91 eV at a charge of 0. By these runs that charge is never stable."]}, "run_times": {"this_property": ["Our DFT code, r²SCAN single point, 2 runs (7 atoms): 3 s (54 k-points) and 5 s (256 k-points) on 4 vCPUs (Intel Xeon).", "Our DFT code, r²SCAN single point with band energies, 3 runs (7 atoms): from 3 s (54 k-points, bands at 3 k-points) to 6 s (54 k-points, bands at 36 k-points) on 4 vCPUs (Intel Xeon), summing to 13 s.", "Our DFT code, HSE06 single point (7 atoms, 54 k-points): 40 s on 16 vCPUs (Intel Xeon).", "Our DFT code, r²SCAN DFPT Γ-point phonons, permittivity and Born charges with their ground state (7 atoms, 5×5×5 k-mesh, 6×6×6 k-mesh for the field's response in a reduced basis): 52 s on 16 vCPUs (Intel Xeon).", "pydefect, finite-size charge corrections, 17 runs: 2 to 3 s each on 4 vCPUs (AMD EPYC), summing to 38 s.", "Its runs, timed or not, include those on the perfect crystal, and any on an element, but not those behind its hull of competing phases."]}}